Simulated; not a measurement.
{"formula": "TaNi14Ga", "space_group": "P4/mmm", "property": "relaxed structure and formation energy", "method": {"name": "r²SCAN", "program": "dft", "known_error": "On magnetic metals in our tests, it missed measured formation enthalpies by 0.08 eV per atom and volumes by 2% on average. Its competing phases and elements may have used any of our builds. Put on one zero, their energies agreed within 0.13 meV per atom in nine of ten, but about one magnetic run in fifty ended in another state."}, "notes": ["A learned potential took the relaxation's first steps, and DFT finished it. No distortion of lower symmetry was looked for, except any that an order of spins or orbitals brings, so the crystal may be unstable against one.", "The values with spin–orbit coupling rest on a further run, with no atom moved and the spins started along c. All the others leave it out.", "The hull is built from a list of measured and predicted phases of these elements, in the same method. Most of those were relaxed by a learned potential and then loosely by DFT, which in a few left the potential's cell as it was.", "In our tests the cohesive energies of 22 transition metals missed by 0.4 eV per atom on average, and a compound carries its elements' errors in proportion.", "The states at the Fermi level are averaged over about 0.1 eV.", "A label such as Ni1 counts that element's sites, in the structure's order.", "The formation energy is relative to bcc Ta, ferromagnetic fcc Ni and α-Ga.", "Our list of phases has no other structure of this formula, so none was compared.", "r²SCAN can give a metal moments that are too large, or that the real one lacks, and can choose the wrong order."], "values": {"formation_energy_eV_per_atom": -0.114, "energy_above_hull_meV_per_atom": 57, "cohesive_energy_eV_per_atom": 4.86, "band_gap_eV": 0.0, "states_at_fermi_level_per_eV_per_atom": 1.02, "unenhanced_sommerfeld_coefficient_mJ_per_K2_per_mol_of_atoms": 2.4, "density_g_per_cm3": 10.07, "volume_Å3_per_atom": 11.06, "magnetic_order": "ferromagnetic", "kind_of_order_is_decided_in_this_method": true, "net_moment_μB_per_formula_unit": 6.53, "formation_energy_with_spin_orbit_eV_per_atom": -0.116, "band_gap_with_spin_orbit_eV": 0.0, "states_at_fermi_level_with_spin_orbit_per_eV_per_atom": 1.03, "dimensions_of_bonding": 3, "is_polar": false, "nearest_neighbours_Å": {"Ni–Ni": 2.45, "Ni–Ga": 2.51, "Ta–Ni": 2.51}, "neighbours": {"Ta": "12 Ni (4 at 2.51 and 8 at 2.55 Å) [cuboctahedron]", "Ni1, Ni2 and Ni3": "12 Ni at 2.45 to 2.51 Å [cuboctahedron]", "Ni4": "2 Ta at 2.51 Å, 2 Ga at 2.51 Å and 8 Ni at 2.54 Å [cuboctahedron]", "Ni5": "10 Ni at 2.45 to 2.54 Å, 1 Ga at 2.53 Å and 1 Ta at 2.55 Å [cuboctahedron]", "Ga": "12 Ni (4 at 2.51 and 8 at 2.53 Å) [cuboctahedron]"}, "shortest_distances_of_other_pairs_Å": {"Ta–Ga": 3.54}, "lowest_mixture_of_other_formulas": [{"formula": "TaNi6Ga", "space_group": "P4/mmm", "share_of_atoms": 0.5, "formation_energy_eV_per_atom": -0.343, "structure_is_from": "the Materials Project"}, {"formula": "Ni", "share_of_atoms": 0.5}], "energy_above_that_mixture_meV_per_atom": 57}, "structure": {"cell": {"a": 5.011, "c": 7.046}, "sites": [["Ta", "1a", 0, 0, 0], ["Ni", "1b", 0, 0, 0.5], ["Ni", "1d", 0.5, 0.5, 0.5], ["Ni", "2e", 0, 0.5, 0.5], ["Ni", "2f", 0, 0.5, 0], ["Ni", "8r", 0.2517, 0.2517, 0.2576], ["Ga", "1c", 0.5, 0.5, 0]], "relaxed_in": "r²SCAN", "before_relaxation": {"source": "a calculated one from the Alexandria database", "space_group": "P4/mmm", "cell": {"a": 5.071, "c": 7.107}, "sites": [["Ta", "1a", 0, 0, 0], ["Ni", "1b", 0, 0, 0.5], ["Ni", "1d", 0.5, 0.5, 0.5], ["Ni", "2e", 0, 0.5, 0.5], ["Ni", "2f", 0, 0.5, 0], ["Ni", "8r", 0.2513, 0.2513, 0.2568], ["Ga", "1c", 0.5, 0.5, 0]]}}, "run_times": {"relaxation_and_ground_state": ["The learned potential PET-OMat, first guess at the structure, which DFT may not use (16 atoms): 11 s on 4 vCPUs (Intel Xeon).", "r²SCAN single point, 14 runs (16 atoms): from 20 s (256 k-points, light settings) to 1.7 min (256 k-points, spin-polarised, light settings) on 4 vCPUs (Intel Xeon), summing to 13 min.", "r²SCAN single point, 39 runs (spin-polarised): from 13 s (16 atoms, 256 k-points, light settings) to 2.5 min (32 atoms, 588 k-points) on 16 vCPUs, summing to 32 min.", "r²SCAN relaxation, 2 runs (spin-polarised, 5 steps): 48 s (16 atoms, 216 k-points) and 2.6 min (32 atoms, 588 k-points) on 16 vCPUs.", "r²SCAN single point, 10 runs (16 atoms, 256 k-points, spin-polarised, light settings): 80 s to 10 min each on 16 vCPUs, summing to 46 min.", "r²SCAN single point, 4 runs (16 atoms, 256 k-points, spin-polarised, light settings): 2.7 to 4.7 min each on 32 vCPUs, summing to 14 min.", "r²SCAN single point, with its SCF unconverged, 2 runs (16 atoms, 256 k-points, spin-polarised, light settings): 17 to 20 min each on 4 vCPUs (Intel Xeon).", "r²SCAN single point, with its SCF unconverged, 2 runs (16 atoms, 256 k-points, spin-polarised, light settings): 4.3 to 7.3 min each on 16 vCPUs (Intel Xeon).", "r²SCAN single point with band energies (16 atoms, 1,176 k-points, bands at 144 k-points, spin-polarised): 56 s on 16 vCPUs (AMD EPYC).", "r²SCAN single point with density of states (16 atoms, 108 k-points, 864-point k-mesh for the density of states, spin-polarised): 21 s on 16 vCPUs (Intel Xeon).", "r²SCAN+SOC single point with density of states (16 atoms, 108 k-points, 864-point k-mesh for the density of states): 82 s on 16 vCPUs (Intel Xeon).", "Together these used 36 vCPU-hours."]}}